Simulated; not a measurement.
{"formula": "Al2O3", "space_group": "R-3c", "property": "a dopant's or impurity's charge states, levels and formation energy", "of": {"defect": "Zr on Al's site"}, "series": ["Guests on Al's site in Al2O3 (R-3c)", "Zr on Al's site in different crystals"], "results": {"r²SCAN": {"method": {"name": "r²SCAN supercell at one k-point, searched from several starting structures in PBEsol, corrected for its size, and set against HSE06's band edges, with the energies of the states that are stable or nearly so from a larger supercell of 190 atoms", "program": "VASP 6.6.1 for the supercells and the alignment of the band edges, and our DFT code for the host's permittivities, gap in HSE06 and competing phases, with our own scripts for the search, the relaxations and the size correction", "known_error": "As it's run here, against 33 measured levels of 4d and 5d metals on a site (21 in Si or Ge), this method was 0.18 eV off on average, or 14% of the gap (35% at worst), and mostly too high, where guessing mid-gap is 26% off. Any that it didn't find in the gap (5) count as at its edge. That passed our mark. As it's run here, 16 levels of single donors were 0.12 eV from measured ones on average, or 39% of their mean depth. It gave no value for 4 more, which may be the harder ones. The tests of the method as it's run here weren't blind: the calculation, and our rules for which values count, were refined after results on those cases had been seen, though nothing was fitted to them. With earlier builds and no larger supercell, a blind test missed our pass mark on 20 donors, whose depths were 0.15 eV from measured ones on average (75% of the mean depth). Formation energies were checked only for 8 interstitial 3d metals in Si, and were 0.43 eV (16%) from measured ones on average, and mostly too low.", "formation_energies": "They are VASP's, all lowered by 0.07 eV, which is our DFT code's difference from it on single points at a charge of +1, each with its own elements. That is because VASP's PAW files here are lighter."}, "values": {"host_band_gap_in_HSE06_eV": 8.11, "stable_charges": [1, 0, -1], "transition_levels": [{"charges": "+1/0", "above_valence_band_eV": 6.26, "below_conduction_band_eV": 1.85}, {"charges": "0/-1", "above_valence_band_eV": 7.45, "below_conduction_band_eV": 0.66}], "formation_energy_with_fermi_level_at_valence_band_top_eV": {"+1": -2.61, "0": 3.65, "-1": 11.1, "-2": 19.26, "-3": 27.63}, "formation_energy_with_fermi_level_in_mid_gap_eV": 1.44, "growth_for_these_energies": {"favours_the_defect": "most", "chemical_potentials_from_elements_at_0_K_eV": {"Zr": -0.87, "Al": -0.49}, "in_equilibrium_with": ["solid ZrAl₂ from the Materials Project", "solid ZrO₂ from the Materials Project"]}, "unpaired_electrons": {"+1": 0, "0": 1, "-1": 2}, "capture_of_a_carrier": {"charge_before": 0, "captures": "hole", "zero_phonon_line_eV": 6.26, "relaxation_energy_eV": 1.17, "mean_phonon_energy_meV": 91, "huang_rhys_factor": 12.8, "classical_barrier_to_nonradiative_capture_eV": 5.55, "emission_peak_if_radiative_eV": 5.09, "emission_width_at_300_K_eV": 0.79}}, "bader_charges": {"method": "Bader's partition of r²SCAN's density in our DFT code, on VASP's structures and spins, in units of e. They are usually much smaller than formal charges.", "by_the_cell's_charge": {"+1": {"guest": 2.67, "atom_that_it_replaces": 2.6, "nearest_neighbours": [{"element": "O", "count": 6, "mean_charge": -1.61, "in_the_perfect_crystal": -1.73}]}, "0": {"guest": 2.14, "atom_that_it_replaces": 2.6, "nearest_neighbours": [{"element": "O", "count": 6, "mean_charge": -1.66, "in_the_perfect_crystal": -1.73}]}, "−1": {"guest": 1.59, "atom_that_it_replaces": 2.6, "nearest_neighbours": [{"element": "O", "count": 6, "mean_charge": -1.7, "in_the_perfect_crystal": -1.73}]}}}, "second_code": {"method": "Our DFT code repeated the stable states in r²SCAN as single points on VASP's structures and spins, with its own PAW files and its own energies of the elements. It then searched each for a lower electronic state, with the spin free and the atoms held. The structures, the band edges, any change in a larger supercell and any hydrogen-like estimate are taken from the first calculation, so those aren't checked.", "levels_above_valence_band": {"(+1/0)": {"VASP_eV": 6.26, "dft_eV": 6.28, "difference_as_percent_of_the_gap": 0.2}, "(0/−1)": {"VASP_eV": 7.45, "dft_eV": 7.44, "difference_as_percent_of_the_gap": -0.1}}, "formation_energy_from_the_elements_in_mid_gap": {"VASP_eV": 1.13, "dft_eV": 1.06, "difference_as_percent": -6.2}, "search_by_charge": {"+1": "It found no state more than 0.05 eV lower.", "0": "It found no state more than 0.05 eV lower.", "−1": "It found no state more than 0.05 eV lower."}}, "g0w0": {"method": "Our DFT code ran G₀W₀ from r²SCAN, without spin–orbit coupling, on the host's own cell, with a k-mesh of 3×3×3, and on the defect's closed shells, with the supercell's 80 sites and one k-point. A closed shell's quasiparticle gives the level with the atoms held, and our own code corrects that for the cell's size, taking its charge as a point. VASP's energy of the relaxation that follows is added where an electron leaves, and subtracted where one arrives. A level that takes several electrons at once is the mean of its steps. These levels weren't converged in the cell's size or checked against measurements, and a d or f level can depend strongly on the functional from which G₀W₀ starts.", "host's_gap_eV": 9.68, "levels": {"(+1/0)": {"r²SCAN's_level_as_percent_of_HSE06's_gap": 77, "G₀W₀'s_level_above_its_valence_band_eV": 6.86, "as_percent_of_its_gap": 71, "steps": [{"from_charge": 1, "to_charge": 0, "G₀W₀'s_level_with_the_atoms_held_eV": 8.1, "r²SCAN's_relaxation_energy_eV": 1.19, "change_in_a_larger_supercell_eV": -0.05}]}}}}, "HSE06": {"method": {"name": "HSE06 supercell at one k-point, with the atoms relaxed from where r²SCAN left them after a search in PBEsol, and corrected for its size, with r²SCAN's changes of energy in a larger supercell of 190 atoms", "program": "Our DFT code, after the semilocal runs in VASP 6.6.1, with our own scripts for the search, the relaxations and the size correction", "known_error": "As it's run here, against 33 measured levels of 4d and 5d metals on a site (21 in Si or Ge), this method was 0.12 eV off on average, or 10% of the gap (32% at worst), and mostly too high, where guessing mid-gap is 26% off. Any that it didn't find in the gap (6) count as at its edge. That passed our mark. As it's run here, 19 levels of single donors were 0.10 eV from measured ones on average, or 32% of their mean depth. It gave no value for 1 more, which may be the harder ones. The tests of the method as it's run here weren't blind: the calculation, and our rules for which values count, were refined after results on those cases had been seen, though nothing was fitted to them. With an earlier build of VASP, no larger supercell and the atoms held, a blind test missed our pass mark on 20 donors, whose depths were 0.13 eV from measured ones on average (59% of the mean depth)."}, "values": {"host_band_gap_eV": 8.12, "stable_charges": [1, 0, -1, -2], "transition_levels": [{"charges": "+1/0", "above_valence_band_eV": 6.12, "below_conduction_band_eV": 2.0}, {"charges": "0/-1", "above_valence_band_eV": 7.34, "below_conduction_band_eV": 0.78}, {"charges": "-1/-2", "above_valence_band_eV": 8.01, "below_conduction_band_eV": 0.11}], "capture_of_a_carrier": {"charge_before": 0, "captures": "hole", "zero_phonon_line_eV": 6.12, "relaxation_energy_eV": 1.13, "mean_phonon_energy_meV": 93, "huang_rhys_factor": 12.2, "classical_barrier_to_nonradiative_capture_eV": 5.51, "emission_peak_if_radiative_eV": 4.99, "emission_width_at_300_K_eV": 0.78}}}, "DD-RSH-CAM": {"method": {"name": "DD-RSH-CAM supercell at one k-point, with the atoms relaxed from where r²SCAN left them after a search in PBEsol, and corrected for its size, with r²SCAN's changes of energy in a larger supercell of 190 atoms", "program": "Our DFT code, after the semilocal runs in VASP 6.6.1, with our own scripts for the search, the relaxations and the size correction", "known_error": "As it's run here, against 31 measured levels of 4d and 5d metals on a site (21 in Si or Ge), this method was 0.17 eV off on average, or 13% of the gap (32% at worst), and mostly too high, where guessing mid-gap is 25% off. Any that it didn't find in the gap (6) count as at its edge. That passed our mark. It gave no value for 2 more. As it's run here, 20 levels of single donors were 0.15 eV from measured ones on average, or 50% of their mean depth, and mostly too deep. The tests of the method as it's run here weren't blind: the calculation, and our rules for which values count, were refined after results on those cases had been seen, though nothing was fitted to them. With an earlier build of VASP, no larger supercell and the atoms held, a blind test missed our pass mark on 17 donors, whose depths were 0.19 eV from measured ones on average (79% of the mean depth)."}, "values": {"host_band_gap_eV": 9.99, "stable_charges": [1, 0, -1, -2, -3], "transition_levels": [{"charges": "+1/0", "above_valence_band_eV": 7.35, "below_conduction_band_eV": 2.64}, {"charges": "0/-1", "above_valence_band_eV": 8.61, "below_conduction_band_eV": 1.38}, {"charges": "-1/-2", "above_valence_band_eV": 9.43, "below_conduction_band_eV": 0.56}, {"charges": "-2/-3", "above_valence_band_eV": 9.66, "below_conduction_band_eV": 0.33}], "capture_of_a_carrier": {"charge_before": 0, "captures": "hole", "zero_phonon_line_eV": 7.35, "relaxation_energy_eV": 1.21, "mean_phonon_energy_meV": 94, "huang_rhys_factor": 12.8, "classical_barrier_to_nonradiative_capture_eV": 7.82, "emission_peak_if_radiative_eV": 6.14, "emission_width_at_300_K_eV": 0.81}}}}, "agreement": "The functionals r²SCAN, HSE06 and DD-RSH-CAM agree that this defect can turn positive (a donor level) or negative (an acceptor level), but not on its charges: in r²SCAN it is stable at a charge of +1, 0 and −1; in HSE06 at +1, 0, −1 and −2; in DD-RSH-CAM at +1, 0, −1, −2 and −3. A level counts here however deep it is, and needn't dope the crystal. Of the levels that can be compared, (0/−1) differs most: r²SCAN, HSE06 and DD-RSH-CAM put it 92%, 90% and 86% of the way up their gaps, and differ by 6% of the gap. These results aren't independent: the hybrids start from r²SCAN's structures and spins, or from each other's, and try no other charge, and r²SCAN takes HSE06's band edges.", "formation_energy_from_the_elements_in_mid_gap": {"about": "The guest comes from its element at 0 K, and any atom that it replaces returns to its own, so no compound limits their chemical potentials. The Fermi level is in the middle of HSE06's gap, and each method has its own lowest charge there. The elements have r²SCAN's structures and magnetic orders in each method, but for weak moments and moves worth under 0.05 eV, and any change that r²SCAN found in a larger supercell is added in each. Unless it's noted otherwise, the r²SCAN and rev-vdW-DF2 values are VASP's, shifted by our DFT code's difference from it on single points in r²SCAN. The HSE06 value comes from the same code and supercells as its levels, with no dispersion forces. The rev-vdW-DF2 value comes from single points in VASP on r²SCAN's structures and spins, at each charge within 0.5 eV of the lowest in r²SCAN. HSE06's and rev-vdW-DF2's formation energies haven't been checked against measurements. HSE06's value rests on elemental Zr, and a hybrid is poorly suited to a metal with partly filled d bands.", "r²SCAN": {"program": "VASP, shifted towards our DFT code", "charge": 1, "energy_eV": 1.06}, "HSE06": {"program": "our DFT code", "charge": 1, "energy_eV": 0.99, "by_charge_with_fermi_level_at_valence_band_top_eV": {"+1": -3.07, "0": 3.05, "−1": 10.39, "−2": 18.4}}, "rev-vdW-DF2": {"program": "VASP, shifted towards our DFT code", "charge": 1, "energy_eV": 1.28}, "agreement": {"on_the_sign": "they agree", "spread_eV": 0.29, "spread_as_percent_of_the_mean_size": 26}}, "explaining_quantities": {"about": "These are for the first supercell, and the charges that came out stable, except those whose energy is only an estimate. Each functional relaxes from the last one's structure, and stops once it's predicted to gain under 8 meV more (16 in r²SCAN, after its first step), so distances may be a few hundredths of an Å off its own minimum, or still the last one's. One k-point can split bonds that should be equal, by as much as 6% for a soft centre in a narrow gap, and so a splitting of that size doesn't show a real distortion. A guest's move off its site may be false too. Orbitals are Kohn–Sham ones at the supercell's one k-point, which misses the band edges, and count from that functional's own valence-band top with no correction for the cell's charge, so they aren't transition levels. The nearest atoms needn't all be bonded.", "host_band_edges_on_r²SCAN's_structure_with_the_mean_potentials_aligned": {"r²SCAN": {"valence_band_top_eV": 0.0, "conduction_band_bottom_eV": 7.15}, "HSE06": {"valence_band_top_eV": -0.88, "conduction_band_bottom_eV": 7.23}}, "host_static_permittivity_in_r²SCAN_principal_values": [9.4, 9.4, 11.4], "r²SCAN": {"moments_and_shares": "within VASP's atomic spheres", "nearest_atoms_of_the_replaced_atom_Å": {"O": [1.86, 1.86, 1.86, 1.97, 1.97, 1.97]}, "by_charge": {"+1": {"no_atom_moved_in_this_functional": true, "nearest_atoms_Å": {"O": [1.97, 1.97, 1.97, 2.14, 2.15, 2.15]}, "guest_off_its_site_Å": 0.16, "largest_move_of_a_host_atom_Å": 0.19, "the_cell's_moment_μB": 0, "highest_filled_orbital": {"eV": -0.15, "percent_on_the_guest": 0}, "lowest_empty_orbital": {"eV": 5.73, "percent_on_the_guest": 84}}, "0": {"nearest_atoms_Å": {"O": [1.99, 2.07, 2.09, 2.19, 2.2, 2.21]}, "guest_off_its_site_Å": 0.18, "largest_move_of_a_host_atom_Å": 0.29, "the_cell's_moment_μB": 1, "moment_on_the_guest_μB": 0.71, "highest_filled_orbital": {"eV": 5.6, "percent_on_the_guest": 84}, "lowest_empty_orbital": {"eV": 6.5, "percent_on_the_guest": 85}}, "-1": {"nearest_atoms_Å": {"O": [2.09, 2.1, 2.15, 2.22, 2.25, 2.27]}, "guest_off_its_site_Å": 0.17, "largest_move_of_a_host_atom_Å": 0.35, "the_cell's_moment_μB": 2, "moment_on_the_guest_μB": 1.32, "highest_filled_orbital": {"eV": 6.51, "percent_on_the_guest": 84}, "lowest_empty_orbital": {"eV": 7.38, "percent_on_the_guest": 82}}}}, "HSE06": {"moments_and_shares": "Hirshfeld's and Voronoi's, in our DFT code", "nearest_atoms_of_the_replaced_atom_Å": {"O": [1.86, 1.86, 1.86, 1.97, 1.97, 1.97]}, "by_charge": {"+1": {"nearest_atoms_Å": {"O": [1.97, 1.96, 1.97, 2.13, 2.13, 2.14]}, "guest_off_its_site_Å": 0.15, "largest_move_of_a_host_atom_Å": 0.18, "the_cell's_moment_μB": 0, "highest_filled_orbital": {"eV": -0.17, "percent_on_the_guest": 0}, "lowest_empty_orbital": {"eV": 7.06, "percent_on_the_guest": 61}}, "0": {"nearest_atoms_Å": {"O": [1.98, 2.06, 2.08, 2.17, 2.18, 2.19]}, "guest_off_its_site_Å": 0.16, "largest_move_of_a_host_atom_Å": 0.27, "the_cell's_moment_μB": 1, "moment_on_the_guest_μB": 0.69, "highest_filled_orbital": {"eV": 5.84, "percent_on_the_guest": 63}, "lowest_empty_orbital": {"eV": 7.86, "percent_on_the_guest": 60}}, "-1": {"nearest_atoms_Å": {"O": [2.09, 2.1, 2.14, 2.2, 2.22, 2.24]}, "guest_off_its_site_Å": 0.15, "largest_move_of_a_host_atom_Å": 0.33, "the_cell's_moment_μB": 2, "moment_on_the_guest_μB": 1.31, "highest_filled_orbital": {"eV": 6.83, "percent_on_the_guest": 61}, "lowest_empty_orbital": {"eV": 8.71, "percent_on_the_guest": 53}}, "-2": {"nearest_atoms_Å": {"O": [2.07, 2.1, 2.1, 2.22, 2.24, 2.25]}, "guest_off_its_site_Å": 0.23, "largest_move_of_a_host_atom_Å": 0.99, "the_cell's_moment_μB": 1, "moment_on_the_guest_μB": 0.61, "highest_filled_orbital": {"eV": 6.29, "percent_on_the_guest": 55}, "lowest_empty_orbital": {"eV": 8.17, "percent_on_the_guest": 56}}}}, "DD-RSH-CAM": {"moments_and_shares": "Hirshfeld's and Voronoi's, in our DFT code", "nearest_atoms_of_the_replaced_atom_Å": {"O": [1.86, 1.86, 1.86, 1.97, 1.97, 1.97]}, "by_charge": {"+1": {"nearest_atoms_Å": {"O": [1.97, 1.97, 1.97, 2.13, 2.13, 2.13]}, "guest_off_its_site_Å": 0.14, "largest_move_of_a_host_atom_Å": 0.18, "the_cell's_moment_μB": 0, "highest_filled_orbital": {"eV": -0.19, "percent_on_the_guest": 0}, "lowest_empty_orbital": {"eV": 9.16, "percent_on_the_guest": 61}}, "0": {"nearest_atoms_Å": {"O": [1.99, 2.07, 2.09, 2.16, 2.17, 2.19]}, "guest_off_its_site_Å": 0.15, "largest_move_of_a_host_atom_Å": 0.27, "the_cell's_moment_μB": 1, "moment_on_the_guest_μB": 0.7, "highest_filled_orbital": {"eV": 6.13, "percent_on_the_guest": 65}, "lowest_empty_orbital": {"eV": 10.03, "percent_on_the_guest": 60}}, "-1": {"nearest_atoms_Å": {"O": [2.11, 2.11, 2.13, 2.21, 2.22, 2.23]}, "guest_off_its_site_Å": 0.15, "largest_move_of_a_host_atom_Å": 0.33, "the_cell's_moment_μB": 2, "moment_on_the_guest_μB": 1.34, "highest_filled_orbital": {"eV": 7.19, "percent_on_the_guest": 63}, "lowest_empty_orbital": {"eV": 10.9, "percent_on_the_guest": 45}}, "-2": {"nearest_atoms_Å": {"O": [2.1, 2.12, 2.13, 2.22, 2.23, 2.24], "Al": [2.61]}, "guest_off_its_site_Å": 0.19, "largest_move_of_a_host_atom_Å": 1.06, "the_cell's_moment_μB": 1, "moment_on_the_guest_μB": 0.67, "highest_filled_orbital": {"eV": 6.88, "percent_on_the_guest": 61}, "lowest_empty_orbital": {"eV": 10.38, "percent_on_the_guest": 55}}, "-3": {"nearest_atoms_Å": {"O": [2.11, 2.16, 2.16, 2.26, 2.28, 2.3], "Al": [2.6]}, "guest_off_its_site_Å": 0.27, "largest_move_of_a_host_atom_Å": 1.01, "the_cell's_moment_μB": 2, "moment_on_the_guest_μB": 1.19, "highest_filled_orbital": {"eV": 7.18, "percent_on_the_guest": 57}, "lowest_empty_orbital": {"eV": 10.89, "percent_on_the_guest": 16}}}}}, "structure": {"host": {"relaxed_in": "r²SCAN", "relaxed_by": "our DFT code", "cell": {"a": 4.759, "c": 12.996}, "sites": [["Al", "12c", 0, 0, 0.1481], ["O", "18e", 0.3064, 0, 0.25]], "starting_structure": "a measured one from the Crystallography Open Database"}, "defect_in_r²SCAN": {"supercell_vectors_Å": [[-4.759, -8.244, 0.0], [-9.519, 0.0, 0.0], [-4.759, -2.748, -8.664]], "the_16_nearest_atoms_from_the_guest_by_charge_Å": {"+1": [["O", 1.01, 1.55, -0.7], ["O", 0.84, -1.64, -0.7], ["O", -1.84, 0.1, -0.7], ["O", -0.71, -1.33, 1.53], ["O", 1.5, 0.05, 1.53], ["O", -0.79, 1.28, 1.53], ["Al", 0.0, 0.0, 2.85], ["Al", 0.01, -2.84, 0.68], ["Al", -2.46, 1.41, 0.67], ["Al", 2.45, 1.43, 0.67], ["O", -1.44, -2.73, -0.67], ["O", -1.65, 2.61, -0.67], ["O", 3.09, 0.12, -0.67], ["Al", -0.01, 2.82, -1.56], ["Al", -2.43, -1.42, -1.56], ["Al", 2.45, -1.39, -1.56]], "0": [["O", -1.85, 0.14, -0.72], ["O", 0.94, -1.7, -0.72], ["O", 1.13, 1.61, -0.73], ["O", -0.66, -1.36, 1.59], ["O", 1.57, 0.07, 1.54], ["O", -0.75, 1.36, 1.58], ["Al", 0.05, 0.03, 2.81], ["Al", 0.08, -2.79, 0.66], ["Al", -2.39, 1.44, 0.68], ["Al", 2.48, 1.45, 0.65], ["O", -1.38, -2.71, -0.67], ["O", -1.58, 2.65, -0.67], ["Al", -2.37, -1.39, -1.56], ["O", -0.85, -1.34, -2.8], ["Al", 0.07, 2.83, -1.54], ["Al", 2.49, -1.37, -1.55]], "-1": [["O", -1.96, 0.12, -0.74], ["O", 1.13, 1.61, -0.74], ["O", 0.92, -1.8, -0.74], ["O", -0.69, -1.38, 1.6], ["O", 1.59, 0.03, 1.58], ["O", -0.81, 1.35, 1.63], ["Al", 0.03, 0.01, 2.79], ["Al", -2.38, 1.38, 0.66], ["Al", 0.06, -2.78, 0.64], ["Al", 2.45, 1.4, 0.65], ["O", -1.61, 2.63, -0.67], ["Al", -2.37, -1.41, -1.54], ["O", -1.42, -2.76, -0.68], ["Al", 0.04, 2.79, -1.53], ["Al", 2.45, -1.4, -1.53], ["O", 3.15, 0.11, -0.68]]}}}, "notes": {"on all the methods": ["Charges from +1 to −3 were calculated, in a supercell of 80 atoms whose images lie 9.5 Å apart. There, at one mean-value k-point, away from Γ, VASP relaxed 63 defect structures with PBEsol, and then, with r²SCAN, the best at each charge that the defect held. A relaxation stops, often at its first step in the second functional, once it is predicted to gain under 4 meV more in the first or 8 meV in the second (16 after its first step), and that gain is counted. One that runs out of steps may have up to 50 meV left. The size correction (after Kumagai and Oba) uses a static permittivity of 9.4 to 11.4 by axis. Of the structures in PBEsol, 36 began from random distortions, at charges of +1, 0, −1, −2 and −3. Where PBEsol left other forms near the best there, the lowest few were relaxed in r²SCAN too. That stage found no clearly lower state that is counted.", "Only the nearest neighbours are listed, so longer bonds may be left out.", "Every value leaves out spin–orbit coupling, which in r²SCAN hardly changes the host's gap.", "The host was relaxed with its symmetry kept. On a coarser k-mesh that both codes took, VASP's gap with the supercell's PAW files differs from our DFT code's in HSE06 by −0.025 eV (−0.3%), and in DD-RSH-CAM by −0.117 eV (−1.2%). The conduction-band bottom is set by our DFT code's gap, so depths below it from VASP's cells would change by as much against VASP's own.", "DD-RSH-CAM's share of exact exchange comes from the electronic permittivity in r²SCAN, and wasn't made self-consistent. Fitted to the screening in the random-phase approximation on r²SCAN's bands, its inverse range is 1.56 Å⁻¹.", "The search can still miss a lower structure. In 91 settled defects of a random sample, twelve further random starting structures at each charge that they held lowered the least energy at some Fermi level by over 0.1 eV in 11, in r²SCAN's first supercell. The median of those falls was 0.4 eV (17% of the gap), and the largest 1.9 eV. Counting unstable charges too, 27 of 424 states fell by over 0.1 eV. This record's values include no such further random structures.", "To scale any error here, 0.1 eV is 1.2% of this crystal's gap in HSE06. The tests and other runs of ours that the methods' notes cite mostly used earlier builds of the programs."], "on r²SCAN": ["Aligned by the mean electrostatic potential, HSE06's valence-band top lies 0.88 eV below r²SCAN's, and its conduction-band bottom 0.07 eV above r²SCAN's, whose gap is 7.15 eV with the supercell's settings. Unless it is said below, a deep level stays put while those edges move, so its depth changes by that edge's shift.", "With r²SCAN, VASP also relaxed the states that are stable or nearly so in a larger supercell, of 190 atoms whose images lie 12.7 Å apart, and corrected them likewise. That changed their energies by −0.01 eV at +1, −0.06 eV at 0, −0.22 eV at −1, −0.01 eV at −2 and −0.05 eV at −3. The results include those changes, while the structures and the relaxation that follows a capture are the first cell's. Any other charge takes the change of the nearest one that was repeated. Counting from the valence-band top, the first cell alone gave (+1/0) at 6.32 eV; (0/−1) at 7.61 eV; (−1/−2) at 7.95 eV. A still larger cell might move (0/−1) by up to as much again, either way.", "At a charge of +1, it has 6 O at 1.97 to 2.15 Å, where Al had 6 O at 1.86 to 1.97 Å. At a charge of 0, with one unpaired electron and 88% of the atoms' spin on one Zr, it has 6 O at 1.99 to 2.21 Å, where Al had 6 O at 1.86 to 1.97 Å. At a charge of −1, with two unpaired electrons and 89% of the atoms' spin on one Zr, it has 6 O at 2.09 to 2.27 Å, where Al had 6 O at 1.86 to 1.97 Å.", "At a charge of 0 the defect can capture a hole from the valence-band top, which frees 6.26 eV. The atoms then move, by 1.1 amu^½ Å in mass-weighted distance, and give 1.17 eV to phonons, so the emission peaks at 5.09 eV. Of that relaxation, 0.48 eV is the correction for the cell's size, mostly for the ions' polarisation beyond it. The motion and its forces are only those within the cell. By the forces that set off that motion, the phonons' mean energy is 91 meV, and so the Huang–Rhys factor is 13. That makes the band 0.77 eV wide at half its height in the cold, and 0.79 eV at 300 K. The two states' parabolas cross 5.6 eV up, which is the classical barrier to capture without light. Any error in HSE06's gap passes into these energies. Stiff modes rule the phonons' mean energy, so the Huang–Rhys factor is a lower bound. This isn't the light of a transition within Zr's own d or f shells, which wasn't calculated. The hole is taken from its band's edge, though by this method it first traps itself in this crystal, by 0.80 eV, which would lower the zero-phonon line by as much. In our tests of an earlier version of this method in GaN, emission peaks were 0.15 to 0.9 eV too low, or 4 to 26% of its gap.", "Where Zr has a partly filled d or f shell, its levels are less sure, since r²SCAN misplaces such a shell.", "O₂ is taken as no richer than at 1000 K and 1 bar, and all else is at 0 K. With the Fermi level less than 2.61 eV above the valence-band top its energy is below zero, so it would form until it had pushed the Fermi level back.", "HSE06 often makes so wide a gap too narrow, by a few tenths of an eV or, in the widest, by over 2 eV, so levels may lie further from one edge or both than is given, and one just inside the true gap may be missed. The edges' error also passes into the formation energies of charged states, and of those with a shallow or localised carrier.", "The chemical potentials rest on energies at 0 K in r²SCAN, by our DFT code, of the elements, the host and any competing phases, each relaxed within its symmetry and searched for lower magnetic states in small cells. Those phases were picked from lists of known and predicted crystals by earlier calculations and learned potentials' estimates, so one may have been missed. Unmeasured cells that seem to be only the host with a little of the guest weren't counted."], "on HSE06": ["Our DFT code then relaxed the perfect cell and seven of the defect's structures in HSE06, on the same lattice. The perfect cell's atoms hardly moved. The valence-band top and the gap of 8.12 eV are HSE06's by our DFT code for the crystal's own cell, whose atoms were relaxed likewise, but on a k-mesh and with its symmetry kept. That widened the gap by 0.01 eV.", "At each structure's end our DFT code searched for a lower electronic state, with the net spin free. The atoms were held in that search, so it can miss a state that is lower only once they have moved. For the states that count it found none more than 0.03 eV lower.", "With r²SCAN, VASP also relaxed the states that are stable or nearly so in a larger supercell, of 190 atoms whose images lie 12.7 Å apart, and corrected them likewise. That changed their energies by −0.01 eV at +1, −0.06 eV at 0, −0.22 eV at −1, −0.01 eV at −2 and −0.05 eV at −3. HSE06 wasn't run in that cell, and its energies at those charges are given the same changes. A still larger cell might move a level by up to as much again, either way. Any other charge takes the change of the nearest one that was repeated.", "As the Fermi level rises through the gap, the defect's charge goes from +1 to 0, then −1, then −2. (+1/0) lies 6.12 eV above the valence-band top and 2.00 eV below the conduction-band bottom. (0/−1) lies 7.34 eV above the valence-band top and 0.78 eV below the conduction-band bottom. (−1/−2) lies 8.01 eV above the valence-band top and 0.11 eV below the conduction-band bottom.", "Counting from the valence-band top, the study from r²SCAN's energies, in HSE06's gap of 8.11 eV on r²SCAN's structure, has (+1/0) at 6.26 eV; (0/−1) at 7.45 eV.", "At a charge of +1, it has 6 O at 1.96 to 2.14 Å, where Al had 6 O at 1.86 to 1.97 Å. At a charge of 0, with one unpaired electron and 69% of the atoms' spin on one Zr, it has 6 O at 1.98 to 2.19 Å, where Al had 6 O at 1.86 to 1.97 Å. At a charge of −1, with two unpaired electrons and 66% of the atoms' spin on one Zr, it has 6 O at 2.09 to 2.24 Å, where Al had 6 O at 1.86 to 1.97 Å. At a charge of −2, with one unpaired electron and 61% of the atoms' spin on one Zr, it has 6 O at 2.07 to 2.25 Å, where Al had 6 O at 1.86 to 1.97 Å, and one Al atom has moved 1.0 Å towards the defect's site.", "The defect's own relaxation in HSE06 gained 0.01 eV at +1, 0.02 eV at 0, 0.03 eV at −1, 0.02 eV at −2 and 0.02 eV at −3.", "At a charge of 0 the defect can capture a hole from the valence-band top, which frees 6.12 eV. The atoms then move, by 1.1 amu^½ Å in mass-weighted distance, and give 1.13 eV to phonons, so the emission peaks at 4.99 eV. Of that relaxation, 0.49 eV is the correction for the cell's size, mostly for the ions' polarisation beyond it. The motion and its forces are only those within the cell. By the forces that set off that motion, the phonons' mean energy is 93 meV, and so the Huang–Rhys factor is 12. That makes the band 0.76 eV wide at half its height in the cold, and 0.78 eV at 300 K. The two states' parabolas cross 5.5 eV up, which is the classical barrier to capture without light. Any error in HSE06's gap passes into these energies. Stiff modes rule the phonons' mean energy, so the Huang–Rhys factor is a lower bound. This isn't the light of a transition within Zr's own d or f shells, which wasn't calculated. This hybrid's light, as it's calculated here, wasn't checked against measurement.", "Where Zr has a partly filled d or f shell, its levels are less sure, since its starting structures and spins come from semilocal functionals, and a hybrid too can misplace such a shell. That near the conduction-band bottom, and at so high a charge, (−1/−2) may not lie in the gap at all, given the error of the correction for the cell's size.", "HSE06 often makes so wide a gap too narrow, by a few tenths of an eV or, in the widest, by over 2 eV, so levels may lie further from one edge or both than is given, and one just inside the true gap may be missed."], "on DD-RSH-CAM": ["Our DFT code then relaxed the perfect cell and seven of the defect's structures in DD-RSH-CAM, on the same lattice. The perfect cell's atoms hardly moved. The valence-band top and the gap of 9.99 eV are DD-RSH-CAM's by our DFT code for the crystal's own cell, whose atoms were relaxed likewise, but on a k-mesh and with its symmetry kept. That widened the gap by 0.01 eV. DD-RSH-CAM's share of exact exchange falls from 100% at short range to 32% at long range, which is the inverse of the crystal's electronic permittivity, and is half way between at 0.3 Å.", "At each structure's end our DFT code searched for a lower electronic state, with the net spin free. The atoms were held in that search, so it can miss a state that is lower only once they have moved. For the states that count it found none more than 0.03 eV lower.", "With r²SCAN, VASP also relaxed the states that are stable or nearly so in a larger supercell, of 190 atoms whose images lie 12.7 Å apart, and corrected them likewise. That changed their energies by −0.01 eV at +1, −0.06 eV at 0, −0.22 eV at −1, −0.01 eV at −2 and −0.05 eV at −3. DD-RSH-CAM wasn't run in that cell, and its energies at those charges are given the same changes. A still larger cell might move a level by up to as much again, either way. Any other charge takes the change of the nearest one that was repeated.", "As the Fermi level rises through the gap, the defect's charge goes from +1 to 0, then −1, then −2, then −3. (+1/0) lies 7.35 eV above the valence-band top and 2.64 eV below the conduction-band bottom. (0/−1) lies 8.61 eV above the valence-band top and 1.38 eV below the conduction-band bottom. (−1/−2) lies 9.43 eV above the valence-band top and 0.56 eV below the conduction-band bottom. (−2/−3) lies 9.66 eV above the valence-band top and 0.33 eV below the conduction-band bottom.", "Counting from the valence-band top, the study from r²SCAN's energies, in HSE06's gap of 8.1 eV, has (+1/0) at 6.26 eV; (0/−1) at 7.45 eV. That puts (+1/0) 1.85 eV and (0/−1) 0.66 eV below HSE06's conduction-band bottom.", "At a charge of +1, it has 6 O at 1.97 to 2.13 Å, where Al had 6 O at 1.86 to 1.97 Å. At a charge of 0, with one unpaired electron and 71% of the atoms' spin on one Zr, it has 6 O at 1.99 to 2.19 Å, where Al had 6 O at 1.86 to 1.97 Å. At a charge of −1, with two unpaired electrons and 67% of the atoms' spin on one Zr, it has 6 O at 2.11 to 2.23 Å, where Al had 6 O at 1.86 to 1.97 Å. At a charge of −2, with one unpaired electron and 66% of the atoms' spin on one Zr, it has 6 O at 2.10 to 2.24 Å, where Al had 6 O at 1.86 to 1.97 Å, and one Al atom has moved 1.1 Å towards the defect's site. At a charge of −3, with two unpaired electrons and 59% of the atoms' spin on one Zr, it has 6 O at 2.11 to 2.30 Å, where Al had 6 O at 1.86 to 1.97 Å, and lies 0.3 Å off the site, and one Al atom has moved 1.0 Å towards the defect's site.", "The defect's own relaxation in DD-RSH-CAM gained 0.02 eV at +1, 0.03 eV at 0, 0.05 eV at −1, 0.08 eV at −2 and 0.05 eV at −3.", "At a charge of 0 the defect can capture a hole from the valence-band top, which frees 7.35 eV. The atoms then move, by 1.1 amu^½ Å in mass-weighted distance, and give 1.21 eV to phonons, so the emission peaks at 6.14 eV. Of that relaxation, 0.50 eV is the correction for the cell's size, mostly for the ions' polarisation beyond it. The motion and its forces are only those within the cell. By the forces that set off that motion, the phonons' mean energy is 94 meV, and so the Huang–Rhys factor is 13. That makes the band 0.79 eV wide at half its height in the cold, and 0.81 eV at 300 K. The two states' parabolas cross 7.8 eV up, which is the classical barrier to capture without light. Any error in DD-RSH-CAM's gap passes into these energies. Stiff modes rule the phonons' mean energy, so the Huang–Rhys factor is a lower bound. This isn't the light of a transition within Zr's own d or f shells, which wasn't calculated. This hybrid's light, as it's calculated here, wasn't checked against measurement.", "Where Zr has a partly filled d or f shell, its levels are less sure, since its starting structures and spins come from semilocal functionals, and a hybrid too can misplace such a shell.", "The charge −2 is stable by only 0.12 eV, which is within this method's error, so it may not be stable at all. In our tests on oxides of Zn, Cd or main-group metals, DD-RSH-CAM's gap was usually wider than the measured one, in nine of them by 0.7 eV on average. So this gap may be too wide, and levels may lie nearer one edge or both than is given."]}, "run_times": ["HSE06 single point, with a search for lower states, in our DFT code (80 atoms): 145 s on 8 vCPUs (AMD EPYC).", "HSE06 relaxation, with a search for lower states, in our DFT code (80 atoms): 60 s on 8 vCPUs (AMD EPYC).", "HSE06 band edges of the host in our DFT code (10 atoms): 10 s on 16 vCPUs (AMD EPYC).", "HSE06 relaxation of the host's own cell in our DFT code (10 atoms): 27 s on 8 vCPUs (Intel Xeon).", "HSE06 band edges of the host in our DFT code (10 atoms): 23 s on 8 vCPUs (AMD EPYC).", "HSE06 relaxation, with a search for lower states, in our DFT code, 7 runs (80 atoms): 12 to 39 s each on one H200.", "DD-RSH-CAM single point, with a search for lower states, in our DFT code (80 atoms): 190 s on 8 vCPUs (AMD EPYC).", "DD-RSH-CAM relaxation, with a search for lower states, in our DFT code (80 atoms): 142 s on 8 vCPUs (AMD EPYC).", "DD-RSH-CAM band edges of the host in our DFT code (10 atoms): 16 s on 16 vCPUs (AMD EPYC).", "DD-RSH-CAM relaxation of the host's own cell in our DFT code (10 atoms): 128 s on 8 vCPUs (Intel Xeon).", "DD-RSH-CAM band edges of the host in our DFT code (10 atoms): 110 s on 8 vCPUs (Intel Xeon).", "DD-RSH-CAM relaxation, with a search for lower states, in our DFT code, 7 runs (80 atoms): 23 to 65 s each on one H200.", "HSE06 single point, with a search for lower states, in our DFT code (80 atoms): 11 s on one H200.", "DD-RSH-CAM single point, with a search for lower states, in our DFT code (80 atoms): 16 s on one H200.", "HSE06 single point of a reference in our DFT code, 2 runs (1 to 2 atoms): 11 to 41 s each on 8 vCPUs (AMD EPYC).", "r²SCAN single point, with a search for lower states, in our DFT code, 4 runs (80 atoms): 42 to 173 s each on 8 vCPUs (AMD EPYC, Intel Xeon).", "r²SCAN single point of a reference in our DFT code, 2 runs (1 to 2 atoms): 3 to 8 s each on 8 vCPUs (AMD EPYC).", "G₀W₀ of the host in our DFT code (10 atoms): 29 s on 16 vCPUs (Intel Xeon).", "G₀W₀ of a doped supercell in our DFT code (80 atoms): 27 s on 16 vCPUs (AMD EPYC)."]}